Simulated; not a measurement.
{"material": "amorphous SiO₂/largely crystalline HfO₂ with an oxide layer of 50% Ce and 50% Cs, at 3.6×10¹⁴ cations/cm²", "family": "thinner and thicker dipole layers between amorphous silica and largely crystalline hafnia", "design": {"dopant": "Ce", "codopant": "Cs", "share": 50, "cations": 4}, "added_cations_1e14_per_cm2": {"Ce": 1.81, "Cs": 1.81}, "method": "Learned potentials made this structure. NEP89 quenched the two films, and PET-MAD relaxed them, and then, with every mass set to 25 u, melted the middle of the stack at 5000 K, held it at 3200 K for 4.5 ps, cooled it to 1400 K in 9 ps and then to 100 K, and relaxed it. r²SCAN at 500 eV (PAW, Γ point, dipole correction) then relaxed it for up to 12 steps, towards 0.12 eV/Å. Atoms tagged 0 stayed where the potentials put them, and those tagged 2 moved as one body. The undoped stacks' and crystalline oxides' values were calculated beforehand in the DFT code, with the same PAW files. A threshold shift is the vacuum step of a blank, which is the same stack with a layer of HfO₂, less this stack's. The blank's layer has as many cations as this one. What HSE06 adds to the blank is taken from a blank with eight. No cell was tested for whether bonds still join the silica to the hafnia.", "check_against_measurements": "At this dose the method failed its check. With La, Al and Y, mean shifts from the blank were 0.165 V off, where predicting no shift gives 0.166, though the three came out in the measured order. From the stack with no layer, which wasn't the check's zero, they were 0.05 V off. The measured values were interpolated or scaled from other doses, and the other elements and quantities are unchecked at this one. No measured shift was compared for Ce. No measured shift was compared for Cs.", "limits": "There is no silicon channel, gate metal or fixed charge, and the layer was put at the interface by hand. The potentials have no explicit long-range electrostatics. PET-MAD's energies favour large dipoles more than r²SCAN's do, so it probably exaggerates differences between layers. The slab's free faces can set its gap. The melt's height is fixed by an assumed volume for each oxide, which the added thickness mostly repeats.", "note": "This is one small glass. Its step scatters from glass to glass by 0.6 to 1.2 V, depending on the layer, so only the mean of many is a prediction. A state's shares are as the DFT code divides it among the atoms, and another division would give other shares.", "zero_of_the_shifts": "The blank only adds HfO₂ to HfO₂, which should shift nothing, yet its vacuum step lies 0.21 ± 0.05 V from that of the stack with no layer, for an unknown cause. So the zero of these shifts is unsure by about that much, and those from the blank were mostly more negative than the measured ones.", "threshold_shift_of_all_cells_V": {"mean": -0.886, "standard_error": 0.075, "cells": 119, "mean_from_the_stack_with_no_layer": -0.658}, "r2SCAN": {"vacuum_step_hafnia_less_silica_eV": -1.392, "slab_gap_eV": 0.967, "highest_filled_state_shares": {"O": 0.91, "Si": 0.06, "Hf": 0.0, "Cs": 0.01, "Ce": 0.01}, "lowest_empty_state_shares": {"O": 0.03, "Si": 0.0, "Hf": 0.0, "Cs": 0.0, "Ce": 0.97}, "threshold_shift_V": -0.483, "largest_force_left_eV_per_angstrom": 0.059, "dopants": {"Ce": {"effective_coordination_number": 5.23, "oxygen_bond_angstrom": 2.231, "share_of_its_oxygens_on_Si": 0.31, "share_of_its_oxygens_on_Hf": 0.92}, "Cs": {"effective_coordination_number": 5.95, "oxygen_bond_angstrom": 3.182, "share_of_its_oxygens_on_Si": 0.62, "share_of_its_oxygens_on_Hf": 0.38}}, "Si_O_Si_bridges": 44, "oxygens_on_one_Si": 8, "O_O_bonds": 0}, "structure_from_the_learned_potentials": {"cell_angstrom": [10.5, 10.5, 28.0], "elements": "O Si Si Si O O O Si O O O Si Si O Si O Si Si Si O Si O O Si O O O Si Si O O O O O Si O O Si O O Si O O O O Si O O Si O O O O Si O Si O O O Si Si O O Si O O O O O O O O Hf O O Hf O O O O Hf O O Hf Hf O Hf O O O Hf O Hf O O O O O Hf O Hf O O O Hf O O Hf O O Hf Hf O O Hf O O O O Hf Hf O O O O Hf O Hf O O Hf O O O Hf O O O Hf O Hf O O Hf O O O O Cs Ce O Cs Ce", "tags": "111000111110010001101110010110011100010110000011001010110000011100100001212122111212211222111112212121112212111121222211221111222212112222221121111111111", "positions_angstrom": [[4.193, 4.942, 13.952], [5.402, 4.312, 13.048], [6.53, 7.235, 9.089], [1.159, 3.825, 5.894], [6.919, 7.622, 5.909], [6.469, 1.469, 6.131], [10.152, 4.116, 9.83], [9.078, 3.459, 10.9], [0.058, 10.38, 12.721], [8.324, 0.297, 11.207], [6.322, 9.309, 12.562], [8.874, 3.632, 6.219], [10.361, 4.846, 8.394], [5.055, 3.081, 12.031], [3.841, 4.795, 5.698], [1.033, 4.197, 7.48], [7.846, 0.888, 6.808], [7.55, 1.036, 9.98], [3.312, 10.382, 10.076], [4.77, 3.497, 5.298], [7.451, 5.926, 11.576], [10.386, 0.964, 10.177], [7.394, 9.907, 17.027], [8.081, 8.376, 6.793], [1.217, 0.791, 8.13], [8.542, 4.755, 11.737], [1.856, 8.238, 7.311], [7.151, 8.263, 13.49], [0.648, 10.389, 9.316], [8.982, 2.022, 6.512], [10.392, 9.069, 8.763], [6.01, 5.507, 12.138], [4.103, 9.616, 11.267], [7.942, 7.234, 12.452], [2.26, 1.358, 7.028], [3.602, 4.779, 7.297], [3.718, 9.927, 8.521], [9.821, 0.823, 11.736], [2.317, 4.683, 5.105], [7.857, 2.647, 10.138], [3.647, 2.917, 11.181], [7.567, 8.204, 8.353], [1.594, 2.268, 5.879], [10.159, 4.002, 5.268], [4.715, 6.122, 5.376], [6.066, 3.047, 6.182], [5.826, 8.165, 10.193], [6.073, 0.383, 10.296], [0.318, 7.854, 7.787], [0.245, 6.421, 8.56], [1.829, 9.768, 10.235], [8.157, 9.908, 6.252], [2.548, 3.33, 12.305], [4.162, 3.597, 8.239], [9.69, 2.46, 12.014], [5.706, 9.503, 11.092], [7.372, 3.883, 5.657], [3.384, 2.216, 7.84], [7.768, 0.681, 8.394], [3.17, 9.232, 7.145], [5.41, 7.195, 6.386], [3.888, 3.853, 9.822], [7.327, 6.138, 9.966], [8.255, 10.221, 15.631], [5.585, 6.609, 7.901], [2.811, 0.039, 6.251], [3.372, 1.442, 10.528], [9.612, 7.793, 6.666], [8.996, 4.578, 7.542], [4.389, 8.449, 6.454], [5.712, 3.369, 7.754], [6.119, 7.442, 14.417], [4.233, 10.472, 22.466], [7.06, 4.962, 19.237], [5.705, 10.473, 21.081], [8.282, 0.04, 18.814], [2.94, 8.73, 22.838], [8.225, 6.972, 20.887], [1.855, 10.31, 17.182], [4.259, 4.999, 18.887], [3.258, 0.07, 18.672], [8.228, 3.472, 20.888], [6.996, 8.786, 19.282], [4.233, 3.473, 22.469], [6.817, 5.226, 21.373], [2.054, 3.601, 16.973], [2.758, 3.502, 18.803], [5.7, 6.974, 21.079], [0.134, 1.722, 22.889], [0.133, 8.724, 22.892], [2.568, 3.571, 14.362], [1.741, 8.668, 19.214], [8.701, 3.461, 18.627], [9.57, 5.28, 18.754], [9.559, 1.556, 18.56], [2.98, 10.474, 20.88], [5.381, 8.722, 22.894], [4.266, 2.308, 14.809], [9.485, 3.472, 22.469], [4.673, 10.375, 17.243], [1.566, 5.227, 21.367], [4.28, 2.11, 18.712], [9.781, 10.23, 16.263], [7.279, 3.153, 17.209], [1.57, 1.725, 21.366], [0.449, 6.976, 21.076], [7.025, 1.789, 19.295], [6.82, 1.723, 21.374], [7.029, 7.028, 17.236], [1.856, 7.07, 17.2], [8.488, 6.962, 18.605], [3.18, 6.908, 18.744], [5.705, 3.474, 21.082], [9.935, 3.609, 16.931], [1.569, 8.725, 21.365], [0.454, 10.474, 21.075], [0.132, 5.224, 22.892], [5.378, 5.224, 22.895], [4.435, 7.223, 17.033], [5.732, 3.53, 18.583], [9.483, 6.974, 22.469], [8.231, 10.467, 20.888], [1.723, 5.29, 19.151], [4.252, 8.694, 19.117], [1.31, 5.061, 15.04], [6.103, 2.489, 15.497], [2.978, 3.475, 20.885], [9.488, 10.471, 22.468], [8.191, 5.226, 22.842], [8.194, 1.725, 22.844], [0.583, 8.678, 17.527], [2.938, 5.229, 22.838], [8.15, 9.055, 14.491], [5.11, 3.995, 16.656], [6.818, 8.723, 21.372], [2.973, 6.983, 20.883], [0.452, 3.476, 21.076], [2.941, 1.726, 22.837], [4.23, 6.975, 22.467], [5.382, 1.723, 22.895], [5.694, 8.733, 17.698], [1.797, 1.703, 19.176], [8.191, 8.723, 22.845], [0.651, 5.326, 16.917], [1.391, 2.013, 14.862], [9.864, 7.057, 16.983], [7.546, 1.089, 15.128], [9.516, 8.859, 18.805], [3.146, 10.119, 14.266], [5.63, 5.916, 15.825], [6.532, 3.926, 14.192], [0.564, 7.442, 12.34], [0.581, 1.735, 16.709]]}, "structure_after_r2SCAN": {"cell_angstrom": [10.5, 10.5, 28.0], "elements": "O Si Si Si O O O Si O O O Si Si O Si O Si Si Si O Si O O Si O O O Si Si O O O O O Si O O Si O O Si O O O O Si O O Si O O O O Si O Si O O O Si Si O O Si O O O O O O O O Hf O O Hf O O O O Hf O O Hf Hf O Hf O O O Hf O Hf O O O O O Hf O Hf O O O Hf O O Hf O O Hf Hf O O Hf O O O O Hf Hf O O O O Hf O Hf O O Hf O O O Hf O O O Hf O Hf O O Hf O O O O Cs Ce O Cs Ce", "tags": "111000111110010001101110010110011100010110000011001010110000011100100001212122111212211222111112212121112212111121222211221111222212112222221121111111111", "positions_angstrom": [[4.289, 4.699, 13.81], [5.428, 4.056, 12.832], [6.541, 7.213, 9.063], [1.159, 3.825, 5.894], [6.919, 7.622, 5.909], [6.469, 1.469, 6.131], [10.176, 4.082, 9.816], [9.103, 3.418, 10.881], [-0.04, 10.325, 12.752], [8.303, 0.282, 11.179], [6.311, 9.321, 12.496], [8.874, 3.632, 6.219], [10.361, 4.846, 8.394], [5.052, 2.848, 11.84], [3.841, 4.795, 5.698], [1.033, 4.197, 7.48], [7.846, 0.888, 6.808], [7.533, 1.035, 9.965], [3.273, 10.331, 10.047], [4.77, 3.497, 5.298], [7.402, 5.796, 11.441], [10.403, 0.938, 10.208], [7.462, 9.655, 16.628], [8.081, 8.376, 6.793], [1.217, 0.791, 8.13], [8.559, 4.72, 11.697], [1.856, 8.238, 7.311], [7.067, 8.16, 13.333], [0.646, 10.382, 9.314], [8.982, 2.022, 6.512], [10.392, 9.069, 8.763], [5.966, 5.31, 11.961], [4.098, 9.577, 11.208], [7.792, 7.126, 12.292], [2.26, 1.358, 7.028], [3.602, 4.779, 7.297], [3.718, 9.927, 8.521], [9.787, 0.79, 11.743], [2.317, 4.683, 5.105], [7.858, 2.638, 10.129], [3.594, 2.836, 11.071], [7.567, 8.204, 8.353], [1.594, 2.268, 5.879], [10.159, 4.002, 5.268], [4.715, 6.122, 5.376], [6.066, 3.047, 6.182], [5.844, 8.117, 10.19], [6.052, 0.374, 10.243], [0.318, 7.854, 7.787], [0.245, 6.421, 8.56], [1.805, 9.707, 10.225], [8.157, 9.908, 6.252], [2.534, 3.275, 12.187], [4.162, 3.597, 8.239], [9.677, 2.425, 12.018], [5.698, 9.493, 11.021], [7.372, 3.883, 5.657], [3.384, 2.216, 7.84], [7.768, 0.681, 8.394], [3.17, 9.232, 7.145], [5.41, 7.195, 6.386], [3.852, 3.858, 9.798], [7.329, 6.047, 9.847], [8.377, 9.979, 15.279], [5.585, 6.609, 7.901], [2.811, 0.039, 6.251], [3.282, 1.39, 10.422], [9.612, 7.793, 6.666], [8.996, 4.578, 7.542], [4.389, 8.449, 6.454], [5.712, 3.369, 7.754], [6.004, 7.459, 14.313], [4.321, 10.137, 22.022], [7.151, 4.652, 18.808], [5.794, 10.138, 20.638], [8.39, -0.273, 18.39], [3.029, 8.395, 22.395], [8.314, 6.636, 20.443], [1.957, 9.995, 16.772], [4.344, 4.643, 18.531], [3.384, -0.243, 18.224], [8.317, 3.137, 20.444], [7.089, 8.443, 18.831], [4.321, 3.138, 22.025], [6.905, 4.89, 20.929], [2.266, 3.299, 16.474], [2.862, 3.17, 18.346], [5.788, 6.639, 20.635], [0.222, 1.387, 22.446], [0.222, 8.389, 22.448], [2.603, 3.375, 14.249], [1.845, 8.345, 18.805], [8.809, 3.157, 18.231], [9.655, 5.001, 18.374], [9.65, 1.248, 18.164], [3.068, 10.139, 20.437], [5.469, 8.386, 22.451], [4.37, 2.021, 14.522], [9.573, 3.137, 22.026], [4.76, 10.03, 16.771], [1.655, 4.892, 20.924], [4.38, 1.762, 18.266], [9.876, 9.94, 15.959], [7.391, 2.861, 16.805], [1.658, 1.39, 20.922], [0.537, 6.641, 20.633], [7.115, 1.461, 18.858], [6.908, 1.388, 20.931], [7.199, 6.729, 16.795], [1.992, 6.8, 16.786], [8.589, 6.686, 18.221], [3.307, 6.58, 18.321], [5.793, 3.139, 20.638], [10.102, 3.312, 16.618], [1.658, 8.39, 20.921], [0.542, 10.139, 20.632], [0.22, 4.889, 22.448], [5.467, 4.889, 22.451], [4.604, 6.785, 16.708], [5.837, 3.204, 18.208], [9.571, 6.638, 22.025], [8.319, 10.132, 20.445], [1.801, 4.949, 18.666], [4.362, 8.384, 18.663], [1.304, 4.858, 14.729], [6.2, 2.169, 15.146], [3.066, 3.14, 20.441], [9.576, 10.136, 22.024], [8.28, 4.89, 22.399], [8.282, 1.39, 22.4], [0.7, 8.384, 17.149], [3.026, 4.894, 22.394], [8.275, 8.771, 14.211], [5.229, 3.714, 16.301], [6.907, 8.388, 20.928], [3.062, 6.648, 20.439], [0.541, 3.14, 20.633], [3.03, 1.391, 22.394], [4.318, 6.64, 22.023], [5.47, 1.388, 22.451], [5.794, 8.396, 17.23], [1.882, 1.397, 18.711], [8.28, 8.388, 22.401], [0.722, 5.083, 16.621], [1.453, 1.746, 14.502], [9.982, 6.766, 16.596], [7.712, 0.84, 14.738], [9.622, 8.551, 18.416], [3.201, 9.842, 14.006], [5.844, 5.578, 15.454], [6.632, 3.656, 13.887], [0.362, 7.414, 12.39], [0.67, 1.408, 16.328]]}, "run_times": ["melt and quench of 2 cells with the learned potential PET-MAD, 64 runs (153 atoms): 3,071 to 5,132 s each on 4 vCPUs (AMD EPYC, Intel Xeon).", "r²SCAN relaxation, 125 runs (153 atoms): 310 to 4,930 s each on 16 vCPUs (AMD EPYC, Intel Xeon).", "HSE06 single point, 4 runs (153 atoms): 398 to 984 s each on 16 vCPUs (AMD EPYC, Intel Xeon).", "r²SCAN relaxation, with no result as it passed its time limit: 21,604 s on 16 vCPUs (AMD EPYC)."]}